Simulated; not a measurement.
{"formula": "CuV6O15", "space_group": "P1", "property": "Bader charges", "method": {"name": "r²SCAN+U (U = 1 eV on V), with Bader's analysis of the density", "program": "our DFT code", "known_error": "In our tests on over 100 crystals, our DFT code's and VASP's mean charges of an element differed by 0.01 e in the median, and by about 0.3 e at most, in perchlorates, where our DFT code's match a calculation with all the electrons."}, "notes": ["Sites are numbered by element in the order of the structure's list, and are given only where an element's atoms differ by 0.05 e or more.", "A Bader charge is not an oxidation state: in a salt it's usually smaller, and in an alloy it also counts how the atoms share the space.", "Our own script averages the atoms' charges, and gives any maximum of the density on a bond between two like atoms of a non-metal or metalloid to those atoms.", "The remaining notes are on the crystal's structure and ground state.", "r²SCAN binds monovalent Cu in oxides too weakly against divalent Cu and the metal, by about 0.1 eV for each Cu atom in our test against measurement. So it makes Cu₂O unstable against CuO and Cu, though the real one is stable.", "r²SCAN+U can choose the wrong magnetic order, or give one to a crystal that really has none.", "A U can give moments to a compound with one d electron that really has none, as it does the metal SrVO₃, and VO₂, whose ions really pair."], "caution": "The crystal's structure or ground state is in some doubt; see the notes after the results.", "structure": {"cell": {"a": 7.199, "b": 7.858, "c": 10.101, "alpha": 106.66, "beta": 90.17, "gamma": 103.11}, "sites": [["Cu", "1a", 0.0036, -0.0113, 0.0072], ["Cu", "1a", 0.4682, 0.1244, 0.7134], ["V", "1a", 0.1053, 0.4148, 0.2491], ["V", "1a", 0.1327, 0.4994, 0.9384], ["V", "1a", 0.2192, 0.8644, 0.2363], ["V", "1a", 0.3355, 0.3198, 0.4763], ["V", "1a", 0.414, 0.6646, 0.7562], ["V", "1a", 0.4407, 0.7455, 0.4403], ["V", "1a", 0.6031, 0.4037, 0.2443], ["V", "1a", 0.6277, 0.5116, 0.9421], ["V", "1a", 0.7201, 0.8578, 0.2346], ["V", "1a", 0.8309, 0.3109, 0.4659], ["V", "1a", 0.9146, 0.6457, 0.7519], ["V", "1a", 0.9428, 0.7552, 0.4477], ["O", "1a", -0.0023, 0.949, 0.5572], ["O", "1a", 0.0622, 0.2145, 0.1386], ["O", "1a", 0.0843, 0.3464, 0.4267], ["O", "1a", 0.095, 0.2857, 0.8849], ["O", "1a", 0.1417, 0.5518, 0.1242], ["O", "1a", 0.1473, 0.5817, 0.7691], ["O", "1a", 0.1725, 0.7008, 0.3913], ["O", "1a", 0.1969, 0.8777, 0.0788], ["O", "1a", 0.2738, 0.0808, 0.3433], ["O", "1a", 0.3441, 0.2766, 0.6238], ["O", "1a", 0.3677, 0.456, 0.3007], ["O", "1a", 0.3976, 0.5835, 0.9271], ["O", "1a", 0.4036, 0.5996, 0.5714], ["O", "1a", 0.4534, 0.8814, 0.8021], ["O", "1a", 0.4578, 0.81, 0.2622], ["O", "1a", 0.4842, 0.9455, 0.5533], ["O", "1a", 0.5465, 0.2088, 0.1373], ["O", "1a", 0.5568, 0.2922, 0.8818], ["O", "1a", 0.5961, 0.3451, 0.4219], ["O", "1a", 0.6402, 0.5534, 0.1257], ["O", "1a", 0.6522, 0.6006, 0.7765], ["O", "1a", 0.6879, 0.709, 0.3958], ["O", "1a", 0.75, 0.8732, 0.0774], ["O", "1a", 0.7735, 0.0784, 0.3439], ["O", "1a", 0.8141, 0.2856, 0.6165], ["O", "1a", 0.8636, 0.4439, 0.2888], ["O", "1a", 0.8917, 0.5533, 0.9169], ["O", "1a", 0.9028, 0.6007, 0.5674], ["O", "1a", 0.9563, 0.8126, 0.2704], ["O", "1a", 0.9769, 0.865, 0.8168]], "relaxed_in": "r²SCAN+U (U = 1 eV on V)", "starting_structure": "a calculated one from the Alexandria database"}, "values": {"mean_charges_e": {"Cu": 1.08, "V": 2.29, "O": -0.99}, "charges_of_unlike_sites_e": {"V1": 2.35, "V2": 2.31, "V3": 2.3, "V4": 2.2, "V5": 2.27, "V6": 2.2, "V7": 2.33, "V8": 2.31, "V9": 2.32, "V10": 2.32, "V11": 2.31, "V12": 2.31, "O1": -0.7, "O2": -0.84, "O3": -1.11, "O4": -0.7, "O5": -1.07, "O6": -1.13, "O7": -1.19, "O8": -0.89, "O9": -0.97, "O10": -0.89, "O11": -1.18, "O12": -1.12, "O13": -1.1, "O14": -0.78, "O15": -1.13, "O16": -0.9, "O17": -0.67, "O18": -0.83, "O19": -1.1, "O20": -1.08, "O21": -1.14, "O22": -1.18, "O23": -0.89, "O24": -0.98, "O25": -0.78, "O26": -1.14, "O27": -1.14, "O28": -1.1, "O29": -1.11, "O30": -0.83}, "mean_basin_volumes_Å3": {"Cu": 13.1, "V": 6.8, "O": 13.9}}, "ground_state": {"method": "r²SCAN+U", "program": "our DFT code", "energy_above_hull_meV_per_atom": 17, "magnetic_order": "ferromagnetic", "kind_of_order_is_decided_in_this_method": false}, "notes_on_the_results": {"notes": ["The remaining notes are on the crystal's structure and ground state.", "The magnetic order is undecided, since the lowest states are too close to rank with confidence."]}, "run_times": {"this_property": ["Our DFT code, r²SCAN+U single point with Bader charges (44 atoms, 72 k-points, spin-polarised): 4.0 min on 16 vCPUs (AMD EPYC)."]}}